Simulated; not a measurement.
{"formula": "SrAgSBr", "space_group": "R-3m", "property": "orbital make-up of the electronic states", "method": {"name": "r²SCAN+rVV10, with Löwdin's projections of the states", "program": "our DFT code", "known_error": "In our tests on 61 crystals, our DFT code and VASP agreed within 0.05 eV on a centre and 1 point on a share nine times in ten, but another choice of orbitals often changes a share by 10 to 60% of itself, and typically moves a centre by 0.1 eV, or by 0.3 for an early metal's d and 0.7 for a metal's p."}, "notes": ["Our DFT code projects the states on free atoms' orbitals, made orthogonal by Löwdin's method, and our own script averages over energy, so counts and shares are approximate.", "A shell's centre is the mean energy of the middle 80% of its filled states, over all its element's atoms, and its marks are the means around their 10% and 90% points. Its count includes its share of the bonds, so a formally empty shell has one too.", "Energies are from the valence-band top, and states are counted down to −12 eV, or −17 for S 3p and Br 4p. A shell may have gaps between its marks, so its centre is a mean and needn't be a level. Weight in a distant band can pull a mark far out, and the centre too.", "The shares of the highest filled and the lowest empty state are means over any states that are degenerate with them. Those within 0.3 eV can differ, since a flatter band nearby can outweigh that state.", "The empty d shell of Sr is projected on for the shares, and not for the counts.", "The d shell of Sr is wide enough to take in part of the neighbours' states, so its weight in the filled states can be too high.", "These states are calculated without spin–orbit coupling, which would split Br 4p.", "The remaining notes are on the crystal's structure and ground state.", "r²SCAN+rVV10 puts Cu's and Ag's filled d levels too high, so such a compound's gap is typically 0.6 to 1.1 eV too narrow, and can close."], "caution": "Some of these results are doubtful; see the notes after them.", "values": {"filled_shells": {"Ag 4d": {"electrons_per_atom": 9.9, "centre_eV": -3.05, "lower_mark_eV": -4.2, "upper_mark_eV": -1.2}, "S 3p": {"electrons_per_atom": 5.2, "centre_eV": -2.29, "lower_mark_eV": -4.3, "upper_mark_eV": -0.3}, "Br 4p": {"electrons_per_atom": 5.7, "centre_eV": -2.2, "lower_mark_eV": -2.9, "upper_mark_eV": -1.7}}, "shares_within_0.3_eV_of_the_valence_band_top_percent": {"S 3p": 59, "Ag 4d": 29, "Sr 4d": 5, "Br 4p": 4, "the rest": 2}, "shares_within_0.3_eV_of_the_conduction_band_bottom_percent": {"S 3p": 15, "Br 4p": 5, "Sr 4d": 2, "the rest": 78}, "shares_of_the_highest_filled_state_percent": {"S 3p": 57, "Ag 4d": 27, "Br 4p": 9, "Sr 4d": 3, "the rest": 4}, "shares_of_the_lowest_empty_state_percent": {"S 3p": 12, "Br 4p": 3, "the rest": 84}}, "structure": {"cell": {"a": 4.331, "c": 39.82}, "sites": [["Ag", "6c", 0, 0, 0.1879], ["Sr", "6c", 0, 0, 0.4135], ["S", "6c", 0, 0, 0.1215], ["Br", "6c", 0, 0, 0.2952]], "relaxed_in": "r²SCAN+rVV10", "starting_structure": "a calculated one from the Alexandria database"}, "ground_state": {"method": "r²SCAN+rVV10", "program": "our DFT code", "energy_above_hull_meV_per_atom": 35, "magnetic_order": "none"}, "notes_on_the_results": {"notes": ["The rest of the states lies in shells that aren't named, such as most elements' outer s, or in no orbital, as between the atoms. At the conduction-band bottom it is so large that the named shells are a poor description. Most metals' empty p shells aren't projected on, so their neighbours' counts and shares take in part of that weight."]}, "run_times": {"this_property": ["Our DFT code, r²SCAN+rVV10 single point with density of states, 2 runs (8 atoms, 7×7×7 k-mesh, 15×15×15 k-mesh for the density of states): 15 to 34 s each on 16 vCPUs.", "Of these, the runs added for the analysis of the shells (methods run: r²SCAN+rVV10) used 4.0 vCPU-minutes.", "Of these, the runs added for the analysis of the band edges (methods run: r²SCAN+rVV10) used 9.1 vCPU-minutes.", "A calculation may also rest on runs that weren't added for it."]}}